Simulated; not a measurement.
{"formula": "Cs2K4Be2O5", "space_group": "C2/m", "property": "refractive index and optical absorption", "method": {"name": "r²SCAN by independent particles, moved to HSE06's gap, without excitons, local fields, phonons or spin–orbit coupling", "program": "dft", "known_error": "In our tests on 54 crystals with direct gaps over 1.2 eV, it missed the refractive index measured below the gap by 3% on average, while Abbe numbers were about a quarter too high, and absorption near the edge was often only half the measured."}, "notes": ["The onsets rest on HSE06's gap, which is too narrow in such oxides, and leave out excitons, which lower a real edge and so take back some of that error: little of it in MgO, and more than all of it in cubic Li₂O.", "The remaining notes are on the crystal's structure and ground state.", "The gap in r²SCAN is typically 20 to 30% too narrow, by our tests."], "values": {"refractive_index_at_long_wavelengths": 1.72, "electronic_permittivity": 2.95, "refractive_index_at_589_nm": 1.75, "refractive_index_at_589_nm_by_polarisation": {"along b": 1.74, "at 36° from c": 1.74, "at 31° from a": 1.77}, "birefringence_at_long_wavelengths": 0.027, "birefringence_at_589_nm": 0.027, "abbe_number": 33, "onset_of_direct_absorption_at_1_per_μm_eV": 4.61, "onset_above_band_gap_eV": 0.46, "onset_of_direct_absorption_at_10_per_μm_eV": 5.3, "direct_absorption_at_589_nm_per_μm": 0, "efficiency_of_an_ideal_solar_cell_0.5_μm_thick_by_direct_absorption_percent": 0.0}, "structure": {"cell": {"a": 6.69, "b": 11.009, "c": 6.515, "beta": 95.35}, "sites": [["Cs", "4i", 0.3347, 0, 0.7012], ["K", "4g", 0, 0.236, 0], ["K", "4h", 0, 0.2264, 0.5], ["Be", "4i", 0.1789, 0, 0.1793], ["O", "2a", 0, 0, 0], ["O", "8j", 0.2329, 0.3757, 0.7357]], "relaxed_in": "r²SCAN", "starting_structure": "a guess, made by putting other elements into another crystal's structure, and relaxing or resizing it with learned potentials"}, "ground_state": {"method": "r²SCAN", "program": "dft", "energy_above_hull_meV_per_atom": 0, "magnetic_order": "none"}, "notes_on_the_results": {"notes": ["Every transition is moved up by 0.86 eV, which makes the least direct gap 4.16 eV, as in HSE06. That is also its band gap, to within 0.02 eV.", "The transition across r²SCAN's least direct gap, at Γ, is weak: its Kane energy 2|p|²/m is 0.02 eV, as a mean over polarisations. The first transition at that point whose mean Kane energy is 1 eV or more lies 0.40 eV higher.", "Direct absorption that is under 1 per μm, but can still matter in a thick piece, begins at the least direct gap of 4.16 eV.", "Some polarisation reaches 1 per μm at 4.57 eV, and at 4.90 eV all of them do, a spread of 0.33 eV. The first polarisation lies at 44° from a and the last at 35° from c, 86° apart.", "Up to 11 eV, the mean ε₂, smoothed by 0.1 eV, has peaks of 3.1 at 6.8 eV and 2.6 at 8.5 eV."]}, "run_times": {"this_property": ["HSE06 single point with band energies (13 atoms, 3×3×3 k-mesh, bands at 6 k-points): 14 s on 16 vCPUs (Intel Xeon).", "r²SCAN single point with independent-particle optics (13 atoms, 84 k-points, 92 bands, k·p interpolation between the k-points): 59 s on 4 vCPUs (Intel Xeon).", "r²SCAN single point with independent-particle optics (13 atoms, 84 k-points, 1 k-point for the optics, 24 empty bands): 25 s on 4 vCPUs (Intel Xeon).", "Together these used 9.3 vCPU-minutes."]}}